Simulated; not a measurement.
{"formula": "GdY3V4O16", "space_group": "C222", "property": "magnetic ordering temperature, exchange couplings and magnons", "method": {"name": "r²SCAN fit to collinear orders' energies, with a classical Monte Carlo", "program": "The DFT code and UppASD 6.0.2", "known_error": "Our tests had too few crystals with such spins to give its error."}, "notes": ["These values belong to the calculated collinear order, which may well not be the real one, and another order would have others.", "The couplings are from the energies of collinear orders, with the relaxed crystal held. 10 runs were made, in cells of up to 48 atoms. The k-meshes have 16 points.", "The model leaves out anisotropy, which can hold a collinear order against a small gain.", "The Curie–Weiss temperature is much rougher than an ordering temperature, and can have the wrong sign where couplings compete.", "A coupling's neighbours are the number of such pairs that an atom of its first site has, on average.", "With the same couplings, quantum spins S would have mean-field and Curie–Weiss temperatures (S + 1)/S times as large as these classical ones.", "The model leaves out the spins' dipolar energy, which matters where they order at a few kelvin.", "The remaining notes are on the crystal's structure and ground state.", "In a wide-gap oxide of Ti, V, Nb, Ta, Mo or W, the gap in r²SCAN is typically 0 to 15% below the measured edge of absorption, by our tests.", "r²SCAN can choose the wrong magnetic order, or give one to a crystal that really has none."], "caution": "Some of these results are doubtful; see the notes after them.", "values": {"curie_temperature_K": null, "mean_field_temperature_K": null, "curie_weiss_temperature_K": 0.056, "model_keeps_the_order": false, "magnon_bandwidth_meV": null, "mean_spins_with_what_they_induce_μB": {"Gd": 7.0}, "chief_couplings": [{"pair": "Gd–Gd", "distance_Å": 5.96, "neighbours": 4, "J_meV": 0.01}, {"pair": "Gd–Gd", "distance_Å": 6.3, "neighbours": 2, "J_meV": -0.01}, {"pair": "Gd–Gd", "distance_Å": 10.11, "neighbours": 2, "J_meV": 0.0}]}, "structure": {"cell": {"a": 6.298, "b": 10.111, "c": 10.114}, "sites": [["Gd", "2a", 0, 0, 0], ["Y", "2c", 0.5, 0, 0.5], ["Y", "4k", 0.25, 0.25, 0.2511], ["V", "2b", 0, 0.5, 0], ["V", "2d", 0, 0, 0.5], ["V", "4k", 0.25, 0.25, 0.7475], ["O", "8l", 0.0759, 0.1591, 0.8394], ["O", "8l", 0.0763, 0.3421, 0.6564], ["O", "8l", 0.1717, 0.4076, 0.0923], ["O", "8l", 0.1733, 0.0918, 0.4081]], "relaxed_in": "r²SCAN", "starting_structure": "a calculated one from the Materials Project"}, "ground_state": {"method": "r²SCAN", "program": "dft", "energy_above_hull_meV_per_atom": 1, "magnetic_order": "ferromagnetic", "kind_of_order_is_decided_in_this_method": false}, "notes_on_the_results": {"notes": ["They are fitted to E = −Σ J e·e over pairs of unit vectors, so a positive J favours parallel spins. There are 3 couplings, out to 10.1 Å, which take in those of longer bonds. The fit misses the energies by 0.00 meV per spin, where those energies span 0.04 meV per spin.", "All of one atom's couplings add up to: Gd +0.01 meV.", "Cooled in UppASD, the model ends in a spiral or canted state, 0.01 meV per spin below this order. That gain is 52.4% of the cooled state's energy. In that state the Gd–Gd pairs at 5.96 Å that are parallel in this order have a mean cosine of +0.42, and the Gd–Gd pairs at 6.30 Å that are parallel in this order have a mean cosine of −0.65.", "In a classical Monte Carlo (UppASD) the cooled state orders at 0.04 K, against 0.12 K in mean field. Since that state isn't the collinear order that was calculated, neither of its temperatures is given as a value. In one direction its order has next to no stiffness, since its layers or chains are hardly coupled or since couplings cancel, and a lone layer or chain of such spins never quite orders. So the Monte Carlo's figure is only an estimate: the temperature at which the order spreads across the finite sample that was simulated, or across one of its layers. Whether and where the real crystal orders would depend on its anisotropy and on quantum fluctuations, which are left out.", "The remaining notes are on the crystal's structure and ground state.", "The magnetic order is undecided, since the lowest states are too close to rank with confidence."]}, "run_times": {"this_property": ["r²SCAN single point, 10 runs (48 atoms, 16 k-points, spin-polarised): 13 to 36 s each on 16 vCPUs, summing to 4.0 min.", "UppASD, classical Heisenberg Monte Carlo temperature scan with the model's ground state (1 spin and 4 couplings per cell, supercells of some thousands of spins): 51 s on 16 vCPUs (AMD EPYC).", "Together these used 77 vCPU-minutes."]}}